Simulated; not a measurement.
{"film": "amorphous In–Zn oxide (In:Zn = 1:2)", "defect": "one added H", "series": "Added H atoms in amorphous In–Zn oxide (In:Zn = 1:2), from site to site", "method": "Plane-wave PAW DFT in our DFT code, at the one k-point (¼, ¼, ¼) and at the film's own fixed lattice. r²SCAN found the structures, with the middle of a smooth cutoff at 330 eV in the searches and then at 540 eV. HSE06, DD-PBE0 and HISS are single points at those structures, at 510 eV. DD-PBE0 has 1/ε∞ = 0.249 of exact exchange, by the film's calculated ε∞, and HISS is a double range-separated hybrid. An even number of electrons was relaxed without spin, and then tested for a lower magnetic state in r²SCAN, but in the hybrids only at saddles with a narrow gap. \"HSE06, relaxed\" is no single point, but has each structure converged again in HSE06. At each charge DFT relaxed starting structures about the site, and for a full shell that stayed there a learned potential proposed more. The lowest form at the site was taken, which needn't be the lowest in the cell. Where hops were searched, it then settled, step by step, into any lower minimum that it reaches with its electrons kept, either over less than 0.2 eV or, if that minimum is no hop away, by a way no higher than its lowest hop. Values are for the settled form unless they say otherwise. H was searched throughout one sphere, of radius 3.5 Å about an O, so its forms lie at different places. At +1 it's a hydroxyl. At −1 it was searched as H⁻ on metal, and separately as a hydroxyl beside two electrons that metals trap within 4.2 Å of the H, and a level takes the lower of those in each method unless it says otherwise. That second search mostly began by drawing two metals together as the O between them made way. It had no learned potential, hops or settling, so how fast its form arises is unknown, and charge 0 wasn't started from it. A formation energy has the Fermi level at the conduction edge, counts O from ½O₂ and H from ½H₂ at rest, and has Kumagai and Oba's correction for a charge's images. A level (q/q′) is the Fermi level at which those charges tie. Levels are counted from the same method's conduction edge in the perfect cell, with its atoms at rest, so a negative one is in the gap and a positive one in the band. That edge is at Γ, from a 2×2×2 mesh. Electrons that spread over more than a quarter of the atoms are the band's, and give no value. Atoms' shares and charges, lengths and harmonic wavenumbers are r²SCAN's. A free energy adds the ideal gas and three modes for each atom that comes or goes, and no other change in the film's vibrations or edges. To see whether the glass itself had relaxed, each full shell's form was undone, with any missing O put back in the best of up to 25 holes. A form one hop away wasn't, and may include such a gain. It's the end of one of the lowest few hops, and others may end lower. In, Ga and Zn count as bonded to O within 2.65, 2.35 and 2.5 Å, and to H within 2.45, 2.2 and 2.25. A bond to O is broken or made if it passes that by 0.15 Å on both sides. Coordinates are in Å from the O, the vacant site, the H or the middle of two H.", "film's_making": "The film is modelled by 7 cubic, periodic and stoichiometric cells of 156 atoms, with no surface and no hydrogen of their own. A learned potential cooled each from a melt, at 10 K/ps from 1,900 to 700 K, at no pressure. 1 more of this film's cells was dropped for beginning to crystallise. r²SCAN relaxed the cells to zero pressure, though a cube keeps a shear stress of about 1 GPa, and aged them: it put a vacancy (neutral, and +2) or a proton at each O, or a hydride beside each metal atom, relaxed, undid that and relaxed again, and kept any form that was over 0.04 eV lower with no O–O or metal–metal bond. A wider search can still find lower ones. A sputtered or ALD film isn't made so, and its structure may differ.", "known_errors": "At 34 sites r²SCAN's search was repeated with twice the effort and another seed. Of their 60 forms, 49 kept their energy within 0.05 eV. Seven came out lower, by up to 0.4 eV (about 30% of r²SCAN's gap), and four higher, by up to 0.75. Forms in five compositions were relaxed again in cells eight times as large, in r²SCAN at the lower cutoff and with no new search. Some bare vacancies then gave their electrons to the band, and fell by 0.4 to 1.5 eV (30% of r²SCAN's gap or more), so the small cell can hold forms that a film wouldn't. They were all three neutral ones whose filled level lay within 0.3 eV of the conduction edge, three of 13 from there to 0.7, and seven of nine at +1 within 0.6, but none of 13 deeper forms. With electrons kept at the defect, 39 levels moved by 0.05 eV (root mean square; 4% of that gap), and 81 formation energies by 0.06, but 20 others, in which more than five atoms move over 0.5 Å, by 0.18 (15%). At the same structures, 16 r²SCAN levels differed in VASP by 0.04 eV, and 40 formation energies by 0.07 (root mean squares; 3 and 5% of the gap). From each method's conduction edge, 29 levels lay on average 0.57 eV higher in r²SCAN than in the RPA with G₀W₀'s edge, and 0.40 higher in HSE06 (19 and 14% of G₀W₀'s gap). DD-PBE0's and HISS's differed from the RPA's by 2 and 5% of it (root mean squares), though their gaps are 17% wider. Those tests were made before the hydroxyl was searched at −1. With about twice the starts its energy stayed within 0.05 eV at 17 of 24 sites, fell at six, by up to 0.3 eV (about 25% of r²SCAN's gap), and rose at one, by 0.4. A site then also starts from the whole cell's other minima, which lowered about one in eight, by a median of 0.3 eV and up to 1.2. Others may be missed by as much. In cells eight times as large, 20 forms with two electrons trapped beside one H were relaxed again too. Five of the nine whose filled level lay over r²SCAN's conduction edge or within 0.3 eV of it gave them to the band, but none of 11 deeper ones. With their electrons kept, their levels moved by 0.05 eV (root mean square; 3% of r²SCAN's gap). With the hydroxyl, 13 r²SCAN levels differed in VASP by 0.02 eV (2% of the gap), and 11 lay on average 0.57 eV over the RPA's, HSE06's 0.36 over, DD-PBE0's 0.04 under and HISS's 0.06 over (19, 12, 1 and 2% of G₀W₀'s gap). The correction for images puts its whole charge at the H, which by a model of two point charges lowers its level by about 0.02 eV.", "lab_check": "We found no measured thermodynamic level or formation energy of this defect in an amorphous film, so those and their trends with composition are unchecked. r²SCAN and HSE06 make H a shallow donor in crystalline ZnO, In₂O₃ and β-Ga₂O₃, as H or muonium is observed to be, while DD-PBE0 and HISS put its (+1/−1) level 0.3 eV under β-Ga₂O₃'s conduction edge. In dense amorphous InGaZnO₄ each method makes the lowest H⁺ stabler than the lowest H⁻ up to the conduction edge, in all eight cells, and in HSE06 no neutral atom was stable at any of 58 sites, as measured carriers and muons imply. A hydroxyl beside two trapped electrons, which was searched after that check, is stabler than the cell's lowest H⁺ at the edge in one of them in DD-PBE0 and HISS, and in none in r²SCAN or HSE06. With no bar set, H⁻'s filled level there (at the 50 or so sites where it stood out from the valence band) was on average 27% shallower in HSE06 than a measured state that grows with H but may be OH's, and 3 to 6% deeper in HISS and DD-PBE0. Five of hydrogen's harmonic wavenumbers in crystalline ZnO and In₂O₃ were 5.3% from measured ones in r²SCAN (root mean square, with the stretches' anharmonicity taken out), which just misses our bar of 5%. HSE06's gap of amorphous InGaZnO₄ is 21% under measured ones, and DD-PBE0's and HISS's are 8 to 9% over.", "cell": {"atoms": "In24 Zn48 O84", "side_Å": 12.53, "film's_density_g/cm³": 6.17}, "site": "cell 2, site 115, an O that was chosen at random, apart from its cell's others", "cell's_gap_eV": {"r²SCAN": 0.82, "HSE06": 1.93, "DD-PBE0": 2.61, "HISS": 2.83, "HSE06, relaxed": 2.02}, "calculated_static_permittivity_in_the_correction": 14.1, "charges": [{"charge": "+1", "starting_structures": "57, of which 19 went to another place or bonding", "hydrogen_is": "a hydroxyl", "hydrogen": [{"nearest_O_Å": 1.02, "next_O_Å": 1.53, "between_those_O_Å": 2.55, "nearest_O's_metals": "Zn at 2.00 Å (4 O), In at 2.17 Å (6 O), In at 2.24 Å (6 O)", "Bader_charge_e": 0.61}], "from_the_chosen_site_Å": 2.88, "film's_change": {"furthest_move": "O by 0.63 Å", "move_over_0.5_Å": "1 O", "bonds_broken": "1 In–O", "bonds_made": "1 In–O and 1 Zn–O"}, "H's_wavenumbers_cm⁻¹": [2631, 1240, 1150], "of_which_the_images'_correction_in_r²SCAN_eV": 0.1, "to_add_for_a_free_energy_eV": {"for its H, against 0.05 bar of H₂": {"100 °C": 0.43}}}, {"charge": "0", "searched_without": "any start from the hydroxyl beside trapped electrons, which with one electron may be a form too, and the lowest", "starting_structures": "2, of which 1 trapped their charge elsewhere in the film and 1 gave electrons to the conduction band", "no_form": "r²SCAN found none here, and the hybrids weren't tried."}, {"charge": "−1", "searched_as": "H⁻ on metal", "starting_structures": "45, of which 6 went to another place or bonding and 20 gave electrons to the conduction band", "hydrogen_is": "H on metal", "hydrogen": [{"nearest_O_Å": 2.445, "its_metals": "Zn at 1.60 Å (3 O), In at 2.25 Å (4 O)", "Bader_charge_e": -0.44}], "from_the_chosen_site_Å": 3.44, "film's_change": {"furthest_move": "O by 1.48 Å", "move_over_0.5_Å": "3 O", "bonds_broken": "2 In–O and 2 Zn–O", "bonds_made": "1 In–O and 2 Zn–O"}, "H's_wavenumbers_cm⁻¹": [1667, 741, 552], "highest_filled_Kohn–Sham_level_with_over_8%_on_H,_where_near_or_over_the_valence_edge_eV": {"HSE06": -1.77, "DD-PBE0": -2.44, "HISS": -2.58}, "of_which_the_images'_correction_in_r²SCAN_eV": 0.08, "a_lower_form_one_hop_away": {"hop": "H moves among the metals", "barrier_in_r²SCAN_eV": 0.32}, "to_add_for_a_free_energy_eV": {"for its H, against 0.05 bar of H₂": {"100 °C": 0.3}}}, {"charge": "−1", "searched_as": "a hydroxyl beside two trapped electrons", "starting_structures": "99, of which 71 gave electrons to the conduction band, 7 went to another place or bonding and 2 trapped their charge elsewhere in the film. The structure given was relaxed from a minimum of another search in this cell", "hydrogen_is": "a hydroxyl", "hydrogen": [{"nearest_O_Å": 1.016, "next_O_Å": 1.57, "between_those_O_Å": 2.56, "nearest_O's_metals": "Zn at 2.01 Å (4 O), Zn at 2.02 Å (3 O), Zn at 2.12 Å (4 O)", "Bader_charge_e": 0.6}], "trapped_electrons": {"of_the_highest_filled_level": "In with 3 O has 18% (and gains 0.73 e), Zn with 3 O has 13% (and gains 0.32 e)", "closest_of_those_metals": "In–Zn at 2.68 Å, against 3.24 in the perfect film"}, "from_the_chosen_site_Å": 3.14, "film's_change": {"furthest_move": "O by 2.59 Å", "move_over_0.5_Å": "3 O, 1 In and 1 Zn", "bonds_broken": "3 In–O and 2 Zn–O", "bonds_made": "1 In–O and 2 Zn–O"}, "H's_wavenumbers_cm⁻¹": [2726, 1231, 1030], "trapped_electrons'_Kohn–Sham_level_eV": {"r²SCAN": -0.44, "HSE06": -1.11, "DD-PBE0": -1.76, "HISS": -1.67, "HSE06, relaxed": -1.18}, "of_which_the_images'_correction_in_r²SCAN_eV": 0.04, "to_add_for_a_free_energy_eV": {"for its H, against 0.05 bar of H₂": {"100 °C": 0.43}}, "relaxed_at_+1,_in_r²SCAN_at_the_lower_cutoff": {"over_the_form_given_at_+1_eV": 0.39, "film's_furthest_atom_from_its_first_place_Å": 2.49}}], "stable_charge_at_the_conduction_edge,_before_any_hop": {"r²SCAN": "+1", "HSE06": "+1", "DD-PBE0": "+1", "HISS": "+1", "HSE06, relaxed": "+1"}, "those_methods_agree_on_it": true, "notes": ["In the first form at −1, relaxing in HSE06 led to another structure, with a move of 0.6 Å, so that has no value.", "In the first form at −1, the film doesn't go back once the defect is undone, but in r²SCAN stays 0.14 eV over where it began.", "In the second form at −1, the film doesn't go back once the defect is undone, but in r²SCAN stays 0.24 eV over where it began."], "note_on_the_runs": "A run of rough relaxations has up to four, with the time of all and the steps of the longest.", "run_times": ["rough r²SCAN relaxations of a search, in our DFT code, 59 runs (156 to 157 atoms): 84 to 2,076 s each on 4 vCPUs (AMD EPYC, Intel Xeon).", "relaxations with a learned potential, and not DFT, 2 runs (157 atoms): 6 to 9 s each on one shared H100.", "r²SCAN relaxation and single point, in our DFT code, 6 runs (156 to 157 atoms): 129 to 283 s each on 8 vCPUs (AMD EPYC, Intel Xeon).", "single points in HSE06, DD-PBE0, HISS, with the search for lower states, in our DFT code, 4 runs (156 to 157 atoms): 40 to 59 s each on one H100.", "HSE06 relaxation and single point, in our DFT code, 4 runs (156 to 157 atoms): 22 to 37 s each on one H100.", "r²SCAN force constants by finite differences, in our DFT code, 3 runs (157 atoms): 147 to 429 s each on 8 vCPUs (AMD EPYC, Intel Xeon).", "the molecule H₂ in each method, in our DFT code (2 atoms): 80 s on one H200.", "rough r²SCAN relaxations of a search, in our DFT code (156 atoms): 37 s on 8 vCPUs (AMD EPYC).", "single points in r²SCAN, HSE06, DD-PBE0, HISS, with the search for lower states, in our DFT code (156 atoms): 104 s on one H100.", "single points in HSE06, with the search for lower states, in our DFT code (156 atoms): 34 s on one H100."]}